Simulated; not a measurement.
{"formula": "Ge4Se3S", "space_group": "P-1", "property": "phonon spectrum", "method": {"name": "harmonic phonons by finite displacements in r²SCAN+rVV10", "program": "The DFT code for the forces and phonopy 4.13 for the interpolation, with our own scripts for the force constants and sums", "known_error": "In our tests of r²SCAN on insulators without moments, the highest optical frequency at Γ, without any longitudinal shift, was typically 1.3% from the measured one (91 crystals) and the entropy at 298 K 1.2% (62), with nine in ten within about 6 and 4%, but one soft polar mode was 30% too low."}, "notes": ["The force constants are from frozen waves at 8 distinct wavevectors, on a superlattice that is at least 11 Å across.", "The LO–TO splitting is from Born charges and ε∞ found by perturbation theory with r²SCAN.", "The optical frequencies at Γ are without the shift of the longitudinal modes.", "The sums over the modes are given whether or not the crystal survives to each temperature, and leave out anharmonicity and thermal expansion.", "An instability between the calculated wavevectors could be missed, as could a weak one to a uniform strain.", "The Debye temperature is that of a Debye spectrum with the same mean frequency, and can lie far from the usual one, which rests on the sound waves.", "The dispersion's lines are in the reciprocal axes of the conventional cell, and run from Γ up to the wave that doubles the primitive cell. A point with * is interpolated, which is least sure for the lowest branches, and can make a real mode imaginary. At ζ = 0 the longitudinal modes have their shift for that direction.", "Wavevectors q are in the reciprocal axes of the conventional cell.", "The remaining notes are on the crystal's structure and ground state.", "The gap in r²SCAN+rVV10 is typically 20 to 30% too narrow, by our tests."], "caution": "Some of these results are doubtful; see the notes after them.", "structure": {"cell": {"a": 5.877, "b": 5.877, "c": 11.481, "alpha": 101.78, "beta": 102.24, "gamma": 100.62}, "sites": [["Ge", "2i", 0.1279, 0.2457, 0.1247], ["Ge", "2i", 0.2415, 0.6162, 0.6207], ["Ge", "2i", 0.244, 0.8698, 0.3799], ["Ge", "2i", 0.3624, 0.255, 0.8678], ["Se", "2i", 0.2074, 0.6968, 0.1511], ["Se", "2i", 0.2975, 0.8065, 0.8499], ["Se", "2i", 0.3034, 0.2988, 0.3547], ["S", "2i", 0.1889, 0.2113, 0.6501]], "relaxed_in": "r²SCAN+rVV10", "starting_structure": "an ordered model of a disordered alloy, made by putting other elements into a structure from the Materials Project or the Crystallography Open Database and relaxing it with the learned potential PET-OMat"}, "values": {"has_imaginary_modes": false, "highest_frequency_cm-1": 296, "optical_frequencies_at_gamma_cm-1": [36, 38, 60, 66, 67, 68, 68, 70, 71, 76, 77, 82, 84, 90, 92, 96, 110, 120, 121, 127, 128, 166, 167, 171, 173, 177, 178, 182, 185, 185, 186, 187, 190, 191, 194, 195, 204, 210, 219, 244, 246, 253, 258, 270, 291], "highest_longitudinal_frequency_at_gamma_cm-1": 294, "frequencies_at_zone_boundary_cm-1": {"q = (0, 0, 1/2)": [24, 25, 27, 28, 41, 42, 66, 66, 67, 67, 72, 72, 77, 77, 83, 84, 92, 93, 103, 105, 119, 120, 127, 128, 165, 167, 171, 173, 178, 179, 182, 182, 184, 185, 188, 188, 194, 195, 204, 205, 215, 218, 245, 246, 255, 258, 287, 290], "q = (1/2, 0, 0)": [43, 47, 50, 50, 52, 53, 57, 58, 75, 77, 83, 83, 96, 96, 98, 100, 101, 104, 105, 107, 112, 115, 116, 116, 173, 174, 176, 178, 179, 181, 182, 186, 189, 190, 192, 197, 200, 202, 204, 209, 211, 214, 246, 247, 255, 265, 281, 285], "q = (0, 1/2, 0)": [44, 46, 50, 51, 52, 54, 57, 58, 74, 76, 83, 83, 97, 97, 99, 99, 100, 101, 103, 109, 111, 115, 115, 117, 171, 176, 177, 178, 178, 179, 184, 185, 188, 191, 192, 198, 200, 202, 204, 208, 210, 216, 247, 250, 257, 262, 280, 282], "q = (1/2, 0, 1/2)": [44, 45, 50, 51, 52, 54, 57, 58, 75, 78, 81, 83, 96, 97, 98, 98, 102, 102, 105, 106, 114, 115, 115, 116, 173, 175, 177, 177, 178, 179, 183, 188, 189, 190, 192, 193, 202, 202, 204, 207, 215, 217, 246, 246, 255, 263, 280, 287], "q = (0, 1/2, 1/2)": [44, 45, 49, 51, 52, 53, 57, 59, 74, 78, 82, 84, 95, 98, 99, 99, 102, 103, 104, 106, 112, 115, 116, 117, 171, 175, 177, 177, 179, 181, 182, 185, 186, 189, 196, 197, 201, 202, 204, 206, 212, 218, 248, 250, 251, 263, 282, 284], "q = (1/2, 1/2, 1/2)": [48, 55, 55, 57, 65, 66, 69, 70, 70, 71, 73, 73, 98, 100, 102, 104, 106, 106, 108, 108, 112, 112, 125, 125, 172, 174, 177, 180, 183, 184, 187, 188, 190, 192, 196, 198, 202, 204, 209, 212, 226, 228, 255, 257, 258, 263, 284, 296], "q = (1/2, 1/2, 0)": [49, 52, 55, 56, 67, 67, 69, 69, 70, 72, 73, 73, 96, 97, 105, 106, 106, 107, 109, 109, 113, 113, 125, 126, 172, 174, 177, 180, 183, 183, 186, 187, 188, 193, 197, 198, 202, 204, 210, 213, 225, 230, 253, 257, 258, 262, 287, 294]}, "dispersion_cm-1": {"(ζ, 0, 0)": {"ζ = 0": [0, 0, 0, 36, 38, 60, 66, 67, 68, 68, 70, 71, 77, 77, 82, 84, 91, 92, 97, 110, 120, 121, 127, 128, 167, 169, 173, 177, 177, 181, 184, 185, 185, 186, 188, 190, 191, 194, 199, 204, 216, 219, 246, 249, 256, 258, 282, 291], "ζ = 1/4*": [23, 30, 41, 53, 58, 61, 61, 63, 65, 65, 75, 77, 82, 83, 89, 92, 94, 97, 104, 109, 115, 119, 121, 126, 171, 172, 175, 176, 179, 181, 183, 185, 187, 188, 192, 192, 196, 197, 202, 208, 214, 217, 247, 248, 256, 260, 283, 287], "ζ = 1/2": [43, 47, 50, 50, 52, 53, 57, 58, 75, 77, 83, 83, 96, 96, 98, 100, 101, 104, 105, 107, 112, 115, 116, 116, 173, 174, 176, 178, 179, 181, 182, 186, 189, 190, 192, 197, 200, 202, 204, 209, 211, 214, 246, 247, 255, 265, 281, 285]}, "(0, ζ, 0)": {"ζ = 0": [0, 0, 0, 36, 38, 60, 66, 67, 68, 68, 70, 71, 77, 77, 82, 84, 91, 92, 96, 110, 120, 121, 127, 128, 167, 169, 173, 176, 177, 179, 184, 185, 185, 186, 190, 190, 192, 194, 198, 204, 219, 220, 246, 252, 258, 258, 274, 291], "ζ = 1/4*": [23, 30, 41, 53, 57, 60, 62, 63, 64, 66, 74, 76, 83, 83, 89, 91, 94, 98, 104, 108, 114, 119, 123, 125, 170, 173, 176, 177, 177, 179, 183, 184, 189, 190, 191, 192, 195, 200, 201, 207, 214, 218, 248, 251, 257, 259, 276, 288], "ζ = 1/2": [44, 46, 50, 51, 52, 54, 57, 58, 74, 76, 83, 83, 97, 97, 99, 99, 100, 101, 103, 109, 111, 115, 115, 117, 171, 176, 177, 178, 178, 179, 184, 185, 188, 191, 192, 198, 200, 202, 204, 208, 210, 216, 247, 250, 257, 262, 280, 282]}, "(0, 0, ζ)": {"ζ = 0": [0, 0, 0, 36, 38, 60, 66, 67, 68, 68, 70, 71, 77, 77, 82, 84, 90, 92, 98, 110, 120, 121, 127, 128, 166, 167, 171, 173, 177, 178, 183, 185, 185, 186, 190, 190, 194, 194, 203, 204, 215, 219, 244, 246, 255, 258, 287, 291], "ζ = 1/4*": [14, 14, 22, 34, 35, 55, 66, 66, 67, 68, 71, 72, 77, 77, 82, 84, 91, 92, 100, 108, 120, 120, 127, 128, 165, 167, 171, 173, 178, 178, 182, 184, 185, 185, 188, 189, 194, 195, 203, 205, 215, 219, 244, 246, 255, 258, 287, 291], "ζ = 1/2": [24, 25, 27, 28, 41, 42, 66, 66, 67, 67, 72, 72, 77, 77, 83, 84, 92, 93, 103, 105, 119, 120, 127, 128, 165, 167, 171, 173, 178, 179, 182, 182, 184, 185, 188, 188, 194, 195, 204, 205, 215, 218, 245, 246, 255, 258, 287, 290]}}, "density_of_states": {"bin_width_cm-1": 20, "percent_of_modes": [0, 3, 9, 11, 12, 11, 4, 0, 10, 18, 8, 2, 7, 2, 3]}, "mean_frequency_cm-1": 146, "mean_frequency_by_element_cm-1": {"Ge": 133, "Se": 137, "S": 223}, "debye_temperature_of_the_mean_frequency_K": 280, "widest_gap_cm-1": 34, "branch_groups": [{"branches": 24, "range_cm-1": [0, 131], "kinetic_energy_percent": {"Ge": 58, "Se": 36}}, {"branches": 18, "range_cm-1": [165, 230], "kinetic_energy_percent": {"Se": 50, "Ge": 48}}, {"branches": 6, "range_cm-1": [244, 296], "kinetic_energy_percent": {"S": 73, "Ge": 23}}], "zero_point_energy_meV_per_atom": 27.1, "vibrational_free_energy_meV_per_atom": {"50 K": 26, "100 K": 21, "200 K": -2, "298 K": -36, "600 K": -184, "1000 K": -440}, "vibrational_entropy_J_per_K_mol_atoms": {"50 K": 5.5, "100 K": 14.7, "200 K": 28.7, "298 K": 37.9, "600 K": 54.9, "1000 K": 67.6}, "isochoric_heat_capacity_J_per_K_mol_atoms": {"50 K": 9.3, "100 K": 17.2, "200 K": 22.4, "298 K": 23.7, "600 K": 24.6, "1000 K": 24.8}, "isochoric_specific_heat_at_298_K_J_per_g_K": 0.339, "mean_on_site_force_constant_N_per_m": {"Ge": 93, "Se": 105, "S": 105}, "rms_displacement_along_one_axis_at_298_K_Å": {"Ge": 0.122, "Se": 0.114, "S": 0.118}, "rms_displacement_along_one_axis_at_0_K_Å": {"Ge": 0.049, "Se": 0.046, "S": 0.056}, "rms_displacement_by_axis_at_298_K_Å": {"Ge": {"a": 0.122, "b": 0.123, "c": 0.123}, "Se": {"a": 0.114, "b": 0.114, "c": 0.116}, "S": {"a": 0.12, "b": 0.12, "c": 0.116}}}, "ground_state": {"method": "r²SCAN+rVV10", "program": "dft", "energy_above_hull_meV_per_atom": 31, "magnetic_order": "none"}, "notes_on_the_results": {"notes": ["The zone's boundary is listed only where a wave doubles the cell. The softest mode there has 53% of its kinetic energy on Ge and 41% on Se.", "The displacements are rough, since they rest on long waves that slide layers, chains or molecules past one another."]}, "run_times": {"this_property": ["r²SCAN+rVV10 single point, 217 runs: from 14 s (16 atoms, 96 k-points) to 72 s (32 atoms, 48 k-points) on 16 vCPUs, summing to 2.6 h.", "r²SCAN DFPT permittivity and Born charges with their ground state (16 atoms, 84 k-points, 216-point k-mesh for the density and further k-points of its own for the field's response): 14 s on one H100 GPU.", "phonopy, phonon spectrum and thermal properties from given force constants (16 atoms): 7 s on 4 vCPUs (AMD EPYC).", "phonopy, phonon density of states from given force constants (16 atoms): 8 s on 4 vCPUs (Intel Xeon).", "phonopy, phonon dispersion from given force constants (16 atoms): 2 s on 4 vCPUs (Intel Xeon).", "Together these used 42 vCPU-hours and 14 s of an H100."]}}